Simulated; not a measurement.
{"material": "amorphous As₂₃In₇S₇₀", "nominal_atomic_percent": {"As": 23.0, "In": 7.0, "S": 70.0}, "how_its_cells_were_made": "A learned potential (a NEP) cooled 6 melts of about 100 atoms (starting temperature 1200 K) at 0.7 K/ps, under 0.3 GPa, and another, PET-MAD, annealed them. VASP, in r²SCAN+rVV10 without spin, then relaxed each glass's atoms and volume at 0 K. The melts were cooled under a load, which was chosen to bring six trial glasses near their measured densities. So fast a quench leaves more disorder than a real glass has, and the composition may really crystallise or unmix.", "cell": "Number 5 of 5. One cell's values scatter about the glass's.", "atoms_in_the_cell": {"As": 23, "In": 7, "S": 70}, "structure": {"method": "A learned potential's quench, last relaxed in r²SCAN+rVV10 by our DFT code.", "cubic_cell_side_angstrom": 13.724, "positions_angstrom": {"As": [[10.16, 8.44, 9.41], [5.29, 11.03, 0.72], [1.78, 7.78, 8.64], [3.82, 4.61, 6.34], [8.96, 3.91, 1.61], [12.78, 11.38, 6.08], [1.25, 7.69, 5.16], [2.46, 10.97, 7.52], [3.28, 1.59, 10.22], [3.25, 7.87, 2.66], [9.2, 10.31, 2.07], [11.71, 7.83, 12.5], [11.12, 8.28, 5.46], [5.58, 3.58, 0.59], [11.52, 0.39, 0.65], [10.36, 3.47, 9.63], [7.17, 3.63, 7.9], [13.28, 3.64, 5.37], [12.99, 0.51, 4.67], [5.42, 11.45, 5.85], [5.9, 12.58, 11.1], [1.09, 4.53, 10.51], [7.63, 10.43, 8.13]], "In": [[4.29, 0.08, 3.14], [6.6, 6.65, 2.46], [10.8, 7.16, 2.11], [8.81, 12.16, 12.83], [12.08, 5.93, 7.77], [6.23, 3.26, 4.42], [8.74, 0.03, 2.68]], "S": [[8.69, 8.27, 2.98], [6.35, 1.41, 2.59], [4.85, 4.72, 2.31], [4.53, 1.5, 8.32], [13.05, 12.24, 11.62], [2.35, 6.14, 3.94], [11.16, 9.56, 11.07], [8.22, 4.93, 3.5], [1.67, 13.03, 8.17], [10.74, 2.83, 2.63], [3.62, 6.53, 9.44], [11.46, 13.22, 6.04], [9.27, 0.69, 0.18], [11.36, 3.12, 6.57], [3.81, 2.77, 5.17], [1.74, 5.88, 0.34], [3.03, 5.71, 11.2], [7.35, 2.04, 6.43], [2.01, 9.37, 3.81], [4.66, 11.2, 8.02], [7.51, 12.1, 6.62], [11.2, 12.86, 2.42], [11.6, 5.29, 10.12], [0.26, 7.94, 11.88], [6.21, 12.93, 13.37], [1.62, 0.87, 1.0], [5.78, 5.43, 5.77], [7.53, 6.57, 9.18], [12.88, 4.08, 13.27], [1.76, 2.93, 9.12], [6.7, 6.89, 13.59], [7.51, 2.38, 9.89], [0.49, 1.75, 6.15], [4.44, 13.4, 5.57], [0.59, 3.1, 12.2], [8.07, 12.5, 10.51], [8.46, 9.91, 13.71], [0.19, 4.91, 1.21], [2.96, 8.03, 6.77], [11.68, 12.11, 13.14], [5.4, 10.32, 11.28], [4.86, 3.52, 8.46], [3.58, 3.08, 13.28], [2.2, 1.53, 2.84], [5.8, 5.34, 12.73], [3.92, 10.51, 12.65], [11.92, 8.87, 0.71], [3.58, 11.81, 1.88], [5.23, 8.37, 3.56], [0.48, 5.08, 6.82], [8.2, 7.16, 7.3], [12.15, 6.73, 4.12], [2.3, 13.29, 10.11], [0.63, 12.43, 4.81], [8.55, 3.76, 10.98], [7.53, 11.62, 2.94], [10.24, 4.82, 6.49], [7.0, 8.64, 6.68], [10.03, 5.47, 0.47], [12.54, 1.0, 9.68], [9.88, 10.27, 8.07], [12.08, 12.75, 9.88], [11.98, 10.08, 4.39], [3.27, 1.05, 13.52], [7.98, 8.25, 10.29], [1.82, 9.92, 9.41], [9.66, 1.89, 4.09], [1.29, 7.86, 13.62], [11.26, 1.91, 11.02], [12.49, 8.31, 7.31]]}}, "density": {"method": "The volume that VASP's r²SCAN+rVV10 gave after the learned potential's quench.", "known_error": "It was about 4% under the measured density in 32 chalcogenide glasses and films.", "g_per_cm3": 3.06}, "thermal_conductivity": {"method": "Calculated by the harmonic theory of Allen and Feldman, in r²SCAN+rVV10 without spin, by our plane-wave PAW DFT code. That relaxed the cell's atoms again at its volume, to 0.003 eV/Å, and found its force constants by perturbation theory, at 300 eV and Γ. They were interpolated to 4×4×4 wavevectors. The long-ranged forces of the Born charges are left out in this cell, where the filled and empty levels at that k-point, which may be a defect's, lie within 0.5 eV, and the levels there are smeared by 0.05 eV. A mode's diffusivity sums its couplings to the others by the heat flux, and we gave that sum's delta function a Gaussian's standard deviation of 0.56 meV, which is four spacings of the lower half of the modes. The modes have Bose–Einstein statistics, and the structure is frozen at every temperature. Anharmonicity, the long free paths of sound waves, any electrons' heat and a film's interfaces are left out.", "known_error": "It usually reads low, and it failed its check on changes. For about 35 chalcogenide glasses and films at room temperature, it gave a median of about 0.75 of the measured value, and 0.6 to 1.15 for eight in ten. Most bulk selenides read about 0.7, as did Ge₂Sb₂Te₅, the best-measured film, while one laboratory's films and two Te-rich glasses mostly read high. It followed the changes among bulk Ge–Ga–Se glasses, but among like tellurides it did worse than assuming none. Other temperatures are unchecked, and many such glasses soften or crystallise below 600 K.", "at_300_k_w_per_m_k": 0.177, "along_x_y_and_z_at_300_k_w_per_m_k": [0.146, 0.208, 0.178], "by_temperature_w_per_m_k": {"100 K": 0.153, "150 K": 0.166, "200 K": 0.172, "250 K": 0.176, "300 K": 0.177, "400 K": 0.18, "500 K": 0.181, "600 K": 0.181}}, "notes_on_the_results": {"remarks": ["One melt gave no relaxation. The relaxation stalled."]}, "run_times": ["r²SCAN+rVV10 relaxation, perturbation theory and Allen–Feldman sums in our DFT code (100 atoms): 578 s on 16 vCPUs (AMD EPYC)."]}